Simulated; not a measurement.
{"formula": "Cd2ZnSe3", "space_group": "Imm2", "property": "band gap under pressure", "method": {"name": "r²SCAN+rVV10, from cells of slightly less and more volume with the shape and atoms relaxed, at 0 K", "program": "dft", "known_error": "In our tests of r²SCAN on nine mostly stiff crystals without moments, the gap's dE/d ln V was on average 1.0 eV from the measured one and its dE/dP 7 meV per GPa, though a soft crystal's error per GPa can be many times that."}, "notes": ["The remaining notes are on the crystal's structure and ground state.", "The gap in r²SCAN+rVV10 is typically 20 to 30% too narrow, by our tests."], "values": {"gap_slope_with_pressure_meV_per_GPa": 43.2, "gap_slope_with_log_volume_eV": -2.51, "least_direct_gap_slope_with_log_volume_eV": -2.51, "hydrostatic_bulk_modulus_GPa": 58.1}, "structure": {"cell": {"a": 4.181, "b": 12.612, "c": 5.973}, "sites": [["Cd", "4d", 0, 0.3367, 0], ["Zn", "2a", 0, 0, 0.0014], ["Se", "2b", 0, 0.5, 0.7235], ["Se", "4d", 0, 0.1586, 0.7676]], "relaxed_in": "r²SCAN+rVV10", "starting_structure": "a calculated one from the Alexandria database"}, "ground_state": {"method": "r²SCAN+rVV10", "program": "dft", "energy_above_hull_meV_per_atom": 8, "band_gap_eV": 1.18, "magnetic_order": "none"}, "notes_on_the_results": {"notes": ["With 2% less and more volume (steps of 0.02 in ln V), and the shape and atoms relaxed, the pressure changes by +1.21 and −1.11 GPa, which is a bulk modulus of 58.1 GPa. Each 1% of volume changes a by 0.38%, b by 0.33% and c by 0.29%.", "The r²SCAN+rVV10 gap changes by +50 meV when squeezed and by −50 meV when stretched, so dE/d ln V is −2.51 eV and dE/dP is 43.2 meV per GPa.", "The gap stays direct, so the least direct gap has nearly the same slope."]}, "run_times": {"this_property": ["r²SCAN+rVV10 relaxation in a fixed cell, 6 runs (6 atoms, 243 k-points): from 11 s (2 steps) to 56 s (5 steps) on 16 vCPUs, summing to 2.6 min.", "r²SCAN+rVV10 single point with band energies, 3 runs (6 atoms, bands at 58 k-points): from 16 s to 27 s (both of those: 64 k-points) on 4 vCPUs (AMD EPYC), summing to 59 s.", "Together these used 46 vCPU-minutes."]}}